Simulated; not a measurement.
{"formula": "Ti2OsPtSb2", "space_group": "I-42d", "property": "electric field gradients and quadrupole couplings", "method": {"name": "r²SCAN", "program": "dft", "known_error": "These runs use's own PAW data, which differ from the ground state's."}, "notes": ["The gradients are for atoms at rest. Vzz is the tensor's principal value of largest size. A coupling is the size of eQVzz/h, for the isotope's tabulated quadrupole moment Q (Stone, IAEA, INDC(NDS)-0833, 2021).", "Spin–orbit coupling is left out, which can move the gradients at and beside Os, Pt and Sb. In our tests it moved some heavy elements' by next to nothing, and Bi's in Bi₂Se₃ by over half.", "We haven't compared a gradient at Os with measurement, so the known error doesn't cover it.", "The remaining notes are on the crystal's structure and ground state.", "With spin–orbit coupling a gap in r²SCAN is usually too narrow, so it needn't be nearer the real one than the gap without."], "caution": "Some of these results are doubtful; see the notes after them.", "structure": {"cell": {"a": 6.172, "c": 12.315}, "sites": [["Ti", "8d", 0.2431, 0.25, 0.125], ["Os", "4a", 0, 0, 0], ["Pt", "4b", 0, 0, 0.5], ["Sb", "8d", 0.755, 0.25, 0.125]], "relaxed_in": "r²SCAN", "starting_structure": "a calculated one from the Open Quantum Materials Database"}, "values": {"sites": {"Ti": {"Vzz_1e21_V_per_m2": -2.08, "asymmetry": 0.93, "isotope": "49Ti", "quadrupole_coupling_size_MHz": 12.4, "highest_NQR_line_MHz": 2.41}, "Os": {"Vzz_1e21_V_per_m2": 1.36, "asymmetry": 0.0, "Vzz_axis": "along c", "isotope": "189Os", "quadrupole_coupling_size_MHz": 28.3, "highest_NQR_line_MHz": 14.1}, "Pt": {"Vzz_1e21_V_per_m2": null}, "Sb": {"Vzz_1e21_V_per_m2": -7.54, "asymmetry": 0.85, "isotope": "121Sb", "quadrupole_coupling_size_MHz": 98.9, "highest_NQR_line_MHz": 26.8}}}, "ground_state": {"method": "r²SCAN", "program": "dft", "energy_above_hull_meV_per_atom": 0, "magnetic_order": "none"}, "notes_on_the_results": {"notes": ["In 10²¹ V/m², Vzz comes out as −1.38 (asymmetry 0.00) at Pt. That isn't given as a value, since it's what is left of large parts that cancel, on which our codes have disagreed.", "By Löwdin's projections in the DFT code, Os's d orbitals hold 7.34 electrons, and dxy + dx²−y² − (dxz + dyz)/2 − dz² is +0.02, with z along the axis of Vzz. These counts move charge from anions to cations, so they compare only between sites with like neighbours, and to about 0.03 electron. A positive imbalance makes Vzz more positive, but uneven p orbitals, which aren't counted, often outweigh it.", "Where the asymmetry is near 1, Vzz's sign and axis say little.", "The remaining notes are on the crystal's structure and ground state.", "Without spin–orbit coupling, a narrow gap in r²SCAN of a compound of Sb, Te, Hg or Tl can be too wide as well as too narrow."]}, "run_times": {"this_property": ["r²SCAN single point with electric field gradients (12 atoms, 200 k-points): 52 s on 4 vCPUs (Intel Xeon).", "r²SCAN single point (12 atoms, 200 k-points): 30 s on 4 vCPUs (Intel Xeon).", "Together these used 5.5 vCPU-minutes."]}}